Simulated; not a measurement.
{"formula": "BaTe2", "space_group": "I4/mcm", "property": "point defect", "of": {"defect": "O on Te's site"}, "method": {"name": "HSE06 supercell at one k-point, with the atoms held where r²SCAN+rVV10 left them after a search in PBEsol, and corrected for its size", "program": "VASP 6.6.1, with our DFT code for the band gap and the permittivities, and pydefect 0.10.1 for the correction", "known_error": "This sort of defect wasn't checked systematically, but donors' levels deeper than 0.1 eV were 0.3 eV from measured ones on average, and anion vacancies' 0.5 eV."}, "notes": ["Charges from +2 to −2 were calculated, in a supercell of 48 atoms whose images lie 13.5 Å apart. There, at one mean-value k-point, away from Γ, VASP relaxed 15 defect structures with PBEsol, and then, with r²SCAN+rVV10, the best at each charge that the defect held. A relaxation stops, often at its first step in the second functional, once it is predicted to gain under 4 meV more in the first or 8 meV in the second, and that gain is counted. One that runs out of steps may have up to 50 meV left. The size correction (after Kumagai and Oba) uses a static permittivity of 9.6 to 11.8 by axis.", "An electron that might trap itself beside it wasn't sought. Only the nearest neighbours are listed, so longer bonds may be left out.", "The remaining notes are on the crystal's structure and ground state.", "Without spin–orbit coupling, a narrow gap in r²SCAN+rVV10 of a compound of Sb, Te, Hg or Tl can be too wide as well as too narrow."], "caution": "Some of these results are doubtful; see the notes after them.", "values": {"host_band_gap_eV": 1.12, "stable_charges": [0, -2], "transition_levels": [{"charges": "0/-2", "above_valence_band_eV": 0.95, "below_conduction_band_eV": 0.17}]}, "structure": {"cell": {"a": 7.204, "c": 8.925}, "sites": [["Ba", "4a", 0, 0, 0.25], ["Te", "8h", 0.1368, 0.6368, 0]], "relaxed_in": "r²SCAN+rVV10", "starting_structure": "a calculated one from the Materials Project"}, "ground_state": {"method": "r²SCAN+rVV10", "program": "our DFT code", "energy_above_hull_meV_per_atom": 0, "magnetic_order": "none"}, "notes_on_the_results": {"notes": ["VASP then ran HSE06 on three of the defect's structures and on the perfect cell, with the atoms held. Those are the states that were stable in r²SCAN or might become so, and the hybrid hasn't tested any other charge. The valence-band top is the perfect cell's highest level, moved by r²SCAN's step from its k-point to the true top, and the gap of 1.1 eV is HSE06's by our DFT code. These values leave out spin–orbit coupling, which narrows the ground state's gap by 0.05 eV.", "As the Fermi level rises through the gap, the defect's charge goes from 0 to −2. (0/−2) lies 0.95 eV above the valence-band top and 0.17 eV below the conduction-band bottom. It takes more than one electron at once (negative U), and there the charge −1 lies 0.13 eV higher. No positive state was found to be stable in the gap.", "Counting from the valence-band top, the study from r²SCAN+rVV10's energies, in the same gap, has (0/−2) at 0.81 eV.", "At a charge of 0, it has 1 Te at 1.96 Å, where Te had 1 Te at 2.79 Å, and lies 1.3 Å off the site, and one Te atom has moved 1.4 Å towards the defect's site. At a charge of −2, it has 4 Ba at 2.61 to 2.85 Å, where Te had 1 Te at 2.79 Å (of which 1 Te is now 3.47 Å away), and lies 1.0 Å off the site, and 2 Ba atoms have moved 0.9 to 1.0 Å towards the defect's site.", "That near the conduction-band bottom, and at so high a charge, (0/−2) may not lie in the gap at all, given the error of the correction for the cell's size.", "The remaining notes are on the crystal's structure and ground state.", "Learned potentials relaxed some other structures of this formula and put them higher, and DFT didn't calculate them, so one may still be lower."]}, "run_times": {"this_property": ["Our DFT code, r²SCAN single point, 2 runs (6 atoms): 7 s (75 k-points) and 7 s (192 k-points) on 4 vCPUs (AMD EPYC).", "Our DFT code, r²SCAN single point with band energies, 3 runs (6 atoms, 5×5×5 k-mesh): from 7 s (bands at 11 k-points) to 12 s (bands at 59 k-points) on 4 vCPUs (AMD EPYC), summing to 27 s.", "Our DFT code, HSE06 single point with band energies (6 atoms, 75 k-points, bands at 5 k-points): 80 s on 16 vCPUs (AMD EPYC).", "Our DFT code, r²SCAN DFPT Γ-point phonons, permittivity and Born charges with their ground state (6 atoms, 75 k-points, 7×7×7 k-mesh for the density and further k-points of its own for the field's response): 44 s on 16 vCPUs (AMD EPYC).", "pydefect, finite-size charge corrections, 16 runs: 2 to 3 s each on 4 vCPUs, summing to 33 s.", "Its runs, timed or not, include those on the perfect crystal, and the semilocal search for the defect's structures."]}}